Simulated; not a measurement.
{"formula": "In2CrBr4", "space_group": "I4/mmm", "property": "magnetic ground state among collinear orders", "method": {"name": "r²SCAN+U+rVV10 (U = 1 eV on Cr)", "program": "dft", "known_error": "On oxides and halides with a U in our tests, it told rightly whether a magnet has a net moment or is an antiferromagnet in 158 of 184, missed measured ordered moments by 0.3 μB on average, and gave an order to 10 of 11 that really have none. Its competing phases and elements may have used any of our builds. Put on one zero, their energies agreed within 0.13 meV per atom in nine of ten, but about one magnetic run in fifty ended in another state."}, "notes": ["The moments are spins alone, and a site's is that within a sphere whose radius is about 0.4 of its atom's shortest bond.", "The polarisation is averaged over about 0.1 eV."], "caution": "Some of these results are doubtful; see the notes after them.", "values": {"magnetic_order": "ferromagnetic", "kind_of_order_is_decided_in_this_method": false, "net_moment_μB_per_formula_unit": 4.0, "magnetisation_T": 0.21, "site_moments_μB": {"Cr": 3.64}, "spin_polarisation_at_fermi_level_percent": 100, "whole_band_gap_of_the_insulating_spin_eV": 2.93, "list_of_orders": [{"order": "parallel spins", "energy_meV_per_magnetic_atom": 0}, {"order": "spins opposed in none of the Cr–Cr pairs at 5.24 Å and all at 8.77 Å", "energy_meV_per_magnetic_atom": 1.6}, {"order": "spins opposed in 1/4 of the Cr–Cr pairs at 5.24 Å and 1/4 at 8.77 Å", "energy_meV_per_magnetic_atom": 44}, {"order": "spins opposed in half of the Cr–Cr pairs at 5.24 Å and half at 8.77 Å", "energy_meV_per_magnetic_atom": 92}, {"order": "spins opposed in all of the Cr–Cr pairs at 5.24 Å and half at 8.77 Å", "energy_meV_per_magnetic_atom": 125}]}, "structure": {"cell": {"a": 5.228, "c": 15.93}, "sites": [["In", "4e", 0, 0, 0.3618], ["Cr", "2a", 0, 0, 0], ["Br", "4c", 0, 0.5, 0], ["Br", "4e", 0, 0, 0.1623]], "relaxed_in": "r²SCAN+U+rVV10 (U = 1 eV on Cr)", "starting_structure": "a calculated one from the Alexandria database"}, "ground_state": {"method": "r²SCAN+U+rVV10", "program": "dft", "energy_above_hull_meV_per_atom": 62}, "notes_on_the_results": {"notes": ["By their coarse meshes of k-points, the list's energies can be several meV off.", "The magnetic order is undecided, since the lowest states are too close to rank with confidence. One of them has opposed spins and no net moment, and the values are for another. The pairs that Br bridges at over 140° are Cr–Br–Cr at 5.23 Å (180°).", "This is the lowest state found from five collinear starts. The list's distances and energies, per Cr, are from rougher runs with fewer k-points, on the structure relaxed from parallel spins. With the two compared states relaxed and with the full k-points, the best other state lies 1.6 meV per Cr higher.", "The Cr ions lie on a symmetry axis and, by a rough count from the net moment, may have their d level partly filled, and no run started from a Jahn–Teller distortion that alternates from ion to ion. So r²SCAN+U+rVV10 could have missed a gap that needs such a distortion, or an order of the orbitals or charges.", "The electrons with a U may settle in several states, and this is the lowest that a search found in this cell.", "It is a half-metal, with its gap in the minority spin.", "The crystal comes out as a metal with its U, which suits insulators: a U favours moments, and an order of charges or orbitals that would open a gap can be missed."]}}